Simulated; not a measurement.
{"property": "migration barrier of a dopant or an impurity", "host": "SnO2", "host_structure": "rutile", "guest": "Cr", "defect": "interstitial Cr", "charge": 3, "unpaired_electrons": 3, "choice_of_charge": "A rough first look in r²SCAN tried the charges +3, +2, +1 and 0, and set aside +2, +1 and 0, for which it had no lowest form that held its carriers. This one was taken as the only one left. It needn't be the stable one at a given Fermi level.", "definition": "The highest point of the lowest path that was found on which the guest can travel without end in at least one direction, counted from the defect's lowest form (a form is a relaxed local minimum), at a fixed charge and spin. As for diffusion in equilibrium, the path needn't pass through that form, though a guest that starts there has to get out of it first. The guest may take a host atom's site while that atom stays beside it (within 3.3 Å for the lowest form, unless the path has a lower one, and about 4.7 Å on the way, or 0.3 Å more in the larger cell). It leaves out the energy to form the defect, and any trapping at others.", "method": "Plane-wave PAW DFT in our DFT code, on the host's r²SCAN lattice, with the supercell fixed and all atoms free. Forms were relaxed from many starts and joined by climbing-image elastic bands, in r²SCAN at 420 eV, in 72 sites with one mean-value k-point. The search then went on from its low forms and hops in 270 sites with one mean-value k-point. In all it took 94 relaxations and 64 bands in r²SCAN. r²SCAN's barrier is from single points on the deciding structures, at 520 eV with 2×2×2 k-points. HSE06's adds to each of those the change from r²SCAN to HSE06 in the 72-site cell, where both relaxed the forms and the bands. HSE06 had no search of its own. The number of unpaired electrons was held, and a path on which it changes could be lower. A charged cell has a uniform background, and no correction, which would nearly cancel in a barrier. There is no zero-point, thermal, spin–orbit or added dispersion term.", "known_errors": "Against measured barriers of interstitials, r²SCAN missed 13 in covalent semiconductors, mostly silicon, by 0.11 eV on average (at worst 0.75 too low); 5 of H, Li and He in TiO₂, SnO₂ and In₂O₃ by 0.42 eV on average (at worst 1.15 too low); and 10 loosely measured ones, most in nitrides, by 0.43 eV on average (at worst 1.15 too low). HSE06 did about as well. None was of a halogen or in HfO₂, ZrO₂ or Al₂O₃, and a measured barrier can include trapping or be along a harder direction. The search can miss a lower form or path. A second one, with other random starts and twice the effort, moved 3 of 97 barriers by over 0.1 eV. VASP, on the same structures, came within 0.02 eV of 18 r²SCAN barriers of closed-shell defects in hosts with a gap, on average, and 0.11 at worst.", "doubts": ["Some of these results are doubtful; see the notes after them."], "migration_barrier_eV": {"r2SCAN": 1.75, "HSE06": 1.7}, "r2SCAN_barrier_is_for_travel": "along [0 0 1]", "directions": {"about": "These are r²SCAN's as relaxed, and those by extent count from form A. Directions and planes are in the conventional cell, and stand for their equivalents, which together may span more dimensions than one path does. All but the lowest had a lighter search, and so are upper bounds.", "r2SCAN_barriers_by_extent_of_travel_eV": {"along [0 0 1]": 1.75, "in all three dimensions": 2.55}}, "path": {"about": "Structures and energies here are r²SCAN's as relaxed, before the final single points, and energies count from form A. A letter stands for all of a form's copies by symmetry, and a hop may be taken either way. Up to five of the lowest forms are listed, with those on the path. Other atoms than those named may lie well off their sites.", "forms": {"A": {"r2SCAN_energy_eV": 0.0, "is": "Cr between the sites. Nearest to the guest are 6 O at 1.90 to 2.04 Å."}, "B": {"r2SCAN_energy_eV": 1.63, "is": "Cr 0.4 Å from a site of Sn, with a displaced Sn atom 2.7 Å from it. Nearest to the guest are 3 O at 1.85 to 1.89 Å and 2 O at 2.18 Å."}, "C": {"r2SCAN_energy_eV": 1.96, "is": "Cr between the sites, with a displaced Sn atom 3.3 Å from it. Nearest to the guest are 4 O at 1.82 to 1.97 Å."}, "D": {"r2SCAN_energy_eV": 2.06, "is": "Cr on a site of Sn, with a displaced Sn atom 3.0 Å from it. Nearest to the guest are 6 O at 1.89 to 2.34 Å."}, "E": {"r2SCAN_energy_eV": 2.22, "is": "Cr between the sites. Nearest to the guest are 2 O at 1.86 Å and 4 O at 2.07 to 2.12 Å."}}, "hops": [{"hop": 1, "between": ["A", "A"], "largest_moves": "Cr by 1.6 Å", "r2SCAN_energies_along_it_eV": [0.0, 0.63, 1.75, 0.58, 0.0], "is_the_highest": true, "its_moments_or_occupations_change_on_the_way": true}], "a_sequence_of_hops_that_repeats": [1], "at_the_highest_saddle": "Nearest to the guest are 4 O at 1.87 to 1.88 Å."}, "r2SCAN_as_relaxed_by_sites_in_the_supercell_eV": {"72": 1.76, "270": 1.75, "72, for the larger cell's form and saddle": 1.75}, "structures": {"about": "The cells are the host's r²SCAN ones. The atoms are those within 4.5 Å of the guest, in Å from it, as r²SCAN relaxed them. The saddle needn't lie beside the lowest form.", "space_group": "P4_2/mnm (136)", "conventional_cell_ang": [[4.76, 0.0, 0.0], [0.0, 4.76, 0.0], [0.0, 0.0, 3.2]], "supercell_ang": [[14.28, 0.0, 0.0], [0.0, 14.28, 0.0], [0.0, 0.0, 16.002]], "lowest_form": ["Cr 0.00 0.00 0.00", "O -1.05 -1.58 0.00", "O 1.05 1.58 0.00", "O -1.27 0.77 -1.38", "O 1.27 -0.77 -1.38", "O -1.27 0.77 1.39", "O 1.27 -0.77 1.39", "Sn 2.71 0.07 0.00", "Sn -2.71 -0.07 0.00", "Sn 0.00 -2.53 1.63", "Sn 0.00 -2.53 -1.63", "Sn 0.01 2.53 1.63", "Sn 0.01 2.53 -1.63", "O 0.94 -3.32 0.00", "O -0.94 3.32 0.00", "O -0.90 -1.48 -3.16", "O 0.90 1.48 -3.16", "O -0.90 -1.48 3.16", "O 0.90 1.48 3.16", "O -3.34 -0.94 -1.66", "O 3.34 0.94 -1.66", "O -3.34 -0.94 1.66", "O 3.34 0.94 1.66", "Sn -2.34 -0.02 -3.21", "Sn 2.34 0.02 -3.21", "Sn -2.34 -0.02 3.21", "Sn 2.34 0.02 3.21", "O -3.87 1.52 0.00", "O 3.87 -1.52 0.00", "O -1.47 -3.90 -1.60", "O -1.47 -3.90 1.60", "O 1.48 3.90 -1.60", "O 1.47 3.90 1.60"], "highest_saddle": ["Cr 0.00 0.00 0.00", "O -0.95 -1.46 -0.70", "O 0.95 1.46 -0.70", "O -1.46 0.95 0.70", "O 1.46 -0.95 0.70", "Sn 0.03 -2.69 0.86", "Sn -2.69 -0.03 -0.86", "Sn -0.03 2.69 0.86", "Sn 2.69 0.03 -0.86", "O 1.43 -0.85 -2.28", "O -1.43 0.85 -2.28", "O -0.85 -1.43 2.29", "O 0.85 1.44 2.29", "Sn 0.03 -2.41 -2.42", "Sn -0.03 2.41 -2.42", "Sn -2.41 -0.03 2.42", "Sn 2.41 0.03 2.42", "O 0.93 -3.33 -0.81", "O -0.93 3.33 -0.81", "O -3.33 -0.93 0.81", "O 3.33 0.93 0.81", "O -3.33 -0.97 -2.47", "O 3.33 0.98 -2.47", "O 0.98 -3.33 2.47", "O -0.97 3.33 2.47", "O -1.51 -3.91 0.81", "O -3.91 1.51 -0.80", "O 3.92 -1.51 -0.80", "O 1.51 3.92 0.81", "O -0.89 -1.44 -3.97", "O 0.89 1.44 -3.97", "O -1.44 0.89 3.97", "O 1.44 -0.89 3.97"]}, "notes_on_the_results": {"doubts": ["By the program's test, r²SCAN's top is a crossing of two electronic states, and not a smooth saddle."]}, "warnings_in_any_run_including_those_set_aside": {"cutoff_below_recommended": "The cutoff of 420 eV is below the recommended 500 eV.", "changed_orbitals": "An atom's p, d or f electrons moved to other orbitals or atoms between two SCF runs.", "changed_spin": "The magnetic moment of an atom or the cell changed by 0.6 Bohr magnetons between two SCF runs.", "neb_electronic_states": "The barrier may be based on energies from two different electronic states.", "band_order_not_read": "Two electronic states cross at the path's highest point.", "neb_end_point": "The first end point is at least 0.419 eV higher than another geometry on the same side of the energy maximum, so the barrier from this end point is underestimated."}, "run_times": ["a first look at one charge, with several r²SCAN relaxations side by side, in our DFT code (73 atoms): 508 s on 16 vCPUs (AMD EPYC).", "a stretch of the search, which is many r²SCAN relaxations and elastic bands, in our DFT code, 3 runs (73 atoms): 1,711 to 7,840 s each on 16 vCPUs (AMD EPYC).", "r²SCAN single point, in our DFT code, 4 runs (73 atoms): 14 to 40 s each on 16 vCPUs (AMD EPYC).", "a stretch of the search, which is many r²SCAN relaxations and elastic bands, in our DFT code (271 atoms): 5,555 s on 32 vCPUs (AMD EPYC).", "r²SCAN single point, at the higher cutoff and on the finer mesh, in our DFT code, 2 runs (271 atoms): 668 to 973 s each on 16 vCPUs (AMD EPYC).", "relaxations in r²SCAN and then in HSE06, in our DFT code (73 atoms): 129 s on 16 vCPUs (AMD EPYC).", "elastic bands in r²SCAN and then in HSE06, with their ends' relaxations, in our DFT code (73 atoms): 803 s on 16 vCPUs (AMD EPYC).", "HSE06 single point, in our DFT code (73 atoms): 127 s on 16 vCPUs (AMD EPYC)."]}